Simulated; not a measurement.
{"pair": "Sn–Ir", "atomic_numbers": [50, 77], "series": ["Short-range repulsion between Sn and another atom", "Short-range repulsion between Ir and another atom"], "about": "The energy of two neutral atoms as they're pushed together, over that of the separate atoms in the same method. It sets how an ion scatters and slows in plasma etching, sputtering and implantation. Each value is that of the lowest electronic state found with the nuclei at rest. A real collision can be too fast to stay in that state, and can eject electrons, and in a solid the neighbours change the last few eV.", "method": "All-electron calculations in PySCF, spin-unrestricted, with scalar relativity (spin-free X2C), Gaussian nuclei, density fitting and no spin–orbit coupling. The basis is Dyall's uncontracted all-electron triple-zeta one, to which we added even-tempered diffuse functions, and d and f functions in its gaps. It has no counterpoise correction. Of the functionals, r²SCAN is the main one, and only ωB97M-V has a term for dispersion.", "search": "At each distance r²SCAN searched the spins and the numbers of filled σ, π, δ and φ orbitals, in the like double-zeta basis, with real orbitals and the symmetry C2v. It moved one electron at a time, tried the neighbouring distances' configurations and orbitals, and tried opposite spins on the two atoms. The other methods ranked up to twelve of its configurations within 2 eV of its lowest, in that basis. Its own lowest few and each of theirs were then run in the triple-zeta basis, where each method gives its lowest. They all start from r²SCAN's orbitals, so they can miss a state that it puts higher or lacks, as where Hartree–Fock would part the two spins further, or slide into another of the same symmetry. No solution's stability was tested, so one may be a saddle point, and too high. For each free atom, up to eight within 2 eV were run in every method. A d-block atom was also run from every high-spin filling of its s and d orbitals, and of their hybrids. Under about 100 eV, Hartree–Fock then made a like search of its own for the pair, and gives the lower of its two results. MP2 and CCSD(T) weren't run on that search's states.", "correlated_methods": "CCSD(T) is unrestricted MP2 in the triple-zeta basis, plus the difference between CCSD(T) and MP2 in the double-zeta one, without its highest empty orbitals. For the pair it's the lowest over the configurations that are lowest in r²SCAN, ωB97M-V or MP2. A run with an amplitude over 0.6 has broken down, and isn't counted, for the pair or for an atom. CCSD(T) also needs the same Hartree–Fock determinant in both bases. So under 100 eV it isn't given where a jump in the difference between their MP2 correlation energies suggests otherwise, as at about 0.2% of points. MP2 and CCSD(T) correlate the outer 23 of the 127 electrons, and are given only at distances where a gap still lies between those and the rest. In MP2 tests of four heavy pairs that freeze shallow shells, that raised the repulsion by up to 4% at 20 to 110 eV, and by up to 16% at a few eV.", "formulas": "ZBL, Kr–C and Molière aren't calculations of this pair. They're the general screened Coulomb formulas that simulators of sputtering and implantation use, with the last two on Firsov's screening length, as in SDTrimSP's manual (Mutzke et al., report IPP 2019-02).", "numerical_checks": "A sample of 89 pairs was searched again, about twice as widely. Atoms with open d shells are the hardest to search, and there is one such atom in 39 of those pairs, and two in 14. Of the sample's 1845 distances, the second search was over 0.05 eV lower at 5 (at worst by 0.08 eV, for Mg–La at 2.2 Å, or 4% of its energy of 2.11 eV), and the first at 4 (at worst by 0.12 eV, for Br–Zr at 2 Å, or 7.1% of its energy of -1.67 eV). At 24 test geometries of 12 pairs, a much finer grid, exact integrals on the same density, and dropping fewer nearly dependent functions each moved r²SCAN's repulsion by at most 0.004 eV, and at most 0.7%.", "lab_check": "This sort of pair hasn't been checked against measurements, which we have only for pairs of noble gases. Pairs of noble gases missed our check against 26 curves of 14 pairs, which were fitted to the scattering of fast beams between 1954 and 1974, and mostly come from one review (Leonas, Sov. Phys. Usp. 15, 266 (1973)). At the middles of those curves, from 0.4 to 78 eV, r²SCAN's closest approach is off by a mean 5.4% (the mark was 5%, the signed mean is +3.7% and the worst 13%), CCSD(T)'s by 5.4% and the ZBL formula's by 9.7%. In its changes between pairs, of a mean 0.61 Å, r²SCAN is off by 21% (the mark was a third), with the right sign in 219 of the 222 over 0.1 Å.", "doubts": ["All the methods lack spin–orbit coupling, which is strong in Ir. In rough tests of six pairs with W, Pt, Pb or Bi (smeared r²SCAN without spin, in the double-zeta basis), it raised the repulsion by 8 to 48% at 2 to 5 eV, and moved it by up to 5% near 35 eV, and by at most 0.6% over 200 eV. So the last few eV are probably too low, and the free atom's spin needn't be the real one's."], "free_atoms_in_r²SCAN": {"Sn": {"spin": 2, "highest_filled_level_eV": -4.41}, "Ir": {"spin": 3, "highest_filled_level_eV": -5.71}}, "energies_eV": [{"distance_Å": 0.4, "r²SCAN": 8399.9, "LDA": 8377.7, "PBE0": 8394.4, "ωB97M-V": 8399.2, "Hartree–Fock": 8409.9, "ZBL": 9250.5, "Kr–C": 8048.8, "Molière": 9758.1}, {"distance_Å": 0.45, "r²SCAN": 5831.9, "LDA": 5814.2, "PBE0": 5828.2, "ωB97M-V": 5832.1, "Hartree–Fock": 5840.7, "ZBL": 6514.8, "Kr–C": 5596.1, "Molière": 7048.2}, {"distance_Å": 0.5, "r²SCAN": 4182.7, "LDA": 4168.4, "PBE0": 4180.3, "ωB97M-V": 4183.6, "Hartree–Fock": 4191.6, "ZBL": 4693.7, "Kr–C": 3979.4, "Molière": 5167.5}, {"distance_Å": 0.6, "r²SCAN": 2307.3, "LDA": 2295.9, "PBE0": 2305.7, "ωB97M-V": 2308.2, "Hartree–Fock": 2316.7, "ZBL": 2568.4, "Kr–C": 2122.2, "Molière": 2867.7}, {"distance_Å": 0.7, "r²SCAN": 1324.3, "LDA": 1315.0, "PBE0": 1323.1, "ωB97M-V": 1325.2, "Hartree–Fock": 1332.9, "ZBL": 1481.8, "Kr–C": 1193.4, "Molière": 1639.9}, {"distance_Å": 0.8, "r²SCAN": 780.1, "LDA": 772.9, "PBE0": 779.4, "ωB97M-V": 780.9, "Hartree–Fock": 787.3, "ZBL": 889.4, "Kr–C": 696.8, "Molière": 957.8}, {"distance_Å": 0.9, "r²SCAN": 477.7, "LDA": 471.9, "PBE0": 477.3, "ωB97M-V": 478.4, "Hartree–Fock": 484.0, "MP2": 480.7, "CCSD(T)": 481.5, "ZBL": 551.0, "Kr–C": 417.9, "Molière": 568.4}, {"distance_Å": 1.0, "r²SCAN": 302.0, "LDA": 296.9, "PBE0": 301.8, "ωB97M-V": 302.6, "Hartree–Fock": 307.7, "MP2": 304.2, "CCSD(T)": 305.2, "ZBL": 350.7, "Kr–C": 255.6, "Molière": 341.5}, {"distance_Å": 1.1, "r²SCAN": 193.8, "LDA": 189.3, "PBE0": 193.7, "ωB97M-V": 194.4, "Hartree–Fock": 199.4, "MP2": 195.1, "CCSD(T)": 196.3, "ZBL": 228.5, "Kr–C": 158.6, "Molière": 207.3}, {"distance_Å": 1.2, "r²SCAN": 124.7, "LDA": 120.9, "PBE0": 124.8, "ωB97M-V": 125.5, "Hartree–Fock": 130.5, "MP2": 125.4, "CCSD(T)": 126.7, "ZBL": 152.1, "Kr–C": 99.53, "Molière": 126.9}, {"distance_Å": 1.3, "r²SCAN": 80.29, "LDA": 76.98, "PBE0": 80.54, "ωB97M-V": 81.08, "Hartree–Fock": 86.14, "MP2": 80.46, "CCSD(T)": 81.79, "ZBL": 103.2, "Kr–C": 63.01, "Molière": 78.19}, {"distance_Å": 1.4, "r²SCAN": 50.7, "LDA": 47.68, "PBE0": 51.01, "ωB97M-V": 51.61, "Hartree–Fock": 56.5, "MP2": 50.24, "CCSD(T)": 51.69, "ZBL": 71.23, "Kr–C": 40.17, "Molière": 48.48}, {"distance_Å": 1.5, "r²SCAN": 31.32, "LDA": 28.62, "PBE0": 31.65, "ωB97M-V": 32.19, "Hartree–Fock": 36.85, "MP2": 30.5, "CCSD(T)": 31.99, "ZBL": 49.95, "Kr–C": 25.75, "Molière": 30.21}, {"distance_Å": 1.6, "r²SCAN": 18.68, "LDA": 16.21, "PBE0": 18.98, "ωB97M-V": 19.43, "Hartree–Fock": 23.84, "MP2": 17.7, "CCSD(T)": 19.13, "ZBL": 35.52, "Kr–C": 16.59, "Molière": 18.91}, {"distance_Å": 1.8, "r²SCAN": 4.835, "LDA": 2.73, "PBE0": 5.113, "ωB97M-V": 5.484, "Hartree–Fock": 9.189, "MP2": 4.285, "CCSD(T)": 5.138, "ZBL": 18.62, "Kr–C": 6.972, "Molière": 7.492}, {"distance_Å": 2.0, "r²SCAN": -1.406, "LDA": -3.171, "PBE0": -1.096, "ωB97M-V": -0.746, "Hartree–Fock": 2.707, "MP2": -1.461, "CCSD(T)": -1.119, "ZBL": 10.14, "Kr–C": 2.967, "Molière": 3.006}, {"distance_Å": 2.2, "r²SCAN": -3.624, "LDA": -5.238, "PBE0": -3.288, "ωB97M-V": -2.93, "Hartree–Fock": 0.17, "MP2": -3.577, "CCSD(T)": -3.25, "ZBL": 5.685, "Kr–C": 1.276, "Molière": 1.218}], "closest_approach": {"about": "The turning point of a head-on collision with that energy in the centre-of-mass frame, by interpolating each method's energies.", "values": [{"energy_eV": 1, "distance_Å": {"r²SCAN": 1.899, "LDA": 1.843, "PBE0": 1.909, "ωB97M-V": 1.921, "Hartree–Fock": 2.091, "MP2": 1.891, "CCSD(T)": 1.908, "ZBL": 2.841, "Kr–C": 2.258, "Molière": 2.244}, "formulas'_errors_in_%_of_r²SCAN's_distance": {"ZBL": 49.6, "Kr–C": 18.9, "Molière": 18.2}, "of_the_methods_but_Hartree–Fock": {"spread_in_%_of_r²SCAN's_distance": 4.1, "against_ZBL": "all stop the atoms closer together"}}, {"energy_eV": 3, "distance_Å": {"r²SCAN": 1.843, "LDA": 1.794, "PBE0": 1.85, "ωB97M-V": 1.86, "Hartree–Fock": 1.987, "MP2": 1.832, "CCSD(T)": 1.85, "ZBL": 2.43, "Kr–C": 1.997, "Molière": 2.0}, "formulas'_errors_in_%_of_r²SCAN's_distance": {"ZBL": 31.8, "Kr–C": 8.4, "Molière": 8.5}, "of_the_methods_but_Hartree–Fock": {"spread_in_%_of_r²SCAN's_distance": 3.6, "against_ZBL": "all stop the atoms closer together"}}, {"energy_eV": 10, "distance_Å": {"r²SCAN": 1.705, "LDA": 1.672, "PBE0": 1.71, "ωB97M-V": 1.716, "Hartree–Fock": 1.784, "MP2": 1.693, "CCSD(T)": 1.711, "ZBL": 2.005, "Kr–C": 1.716, "Molière": 1.737}, "formulas'_errors_in_%_of_r²SCAN's_distance": {"ZBL": 17.6, "Kr–C": 0.6, "Molière": 1.9}, "of_the_methods_but_Hartree–Fock": {"spread_in_%_of_r²SCAN's_distance": 2.6, "against_ZBL": "all stop the atoms closer together"}}, {"energy_eV": 30, "distance_Å": {"r²SCAN": 1.509, "LDA": 1.491, "PBE0": 1.511, "ωB97M-V": 1.514, "Hartree–Fock": 1.548, "MP2": 1.503, "CCSD(T)": 1.513, "ZBL": 1.651, "Kr–C": 1.466, "Molière": 1.501}, "formulas'_errors_in_%_of_r²SCAN's_distance": {"ZBL": 9.4, "Kr–C": -2.9, "Molière": -0.5}, "of_the_methods_but_Hartree–Fock": {"spread_in_%_of_r²SCAN's_distance": 1.6, "against_ZBL": "all stop the atoms closer together"}}, {"energy_eV": 100, "distance_Å": {"r²SCAN": 1.25, "LDA": 1.242, "PBE0": 1.251, "ωB97M-V": 1.252, "Hartree–Fock": 1.264, "MP2": 1.251, "CCSD(T)": 1.254, "ZBL": 1.308, "Kr–C": 1.199, "Molière": 1.249}, "formulas'_errors_in_%_of_r²SCAN's_distance": {"ZBL": 4.6, "Kr–C": -4.1, "Molière": -0.1}, "of_the_methods_but_Hartree–Fock": {"spread_in_%_of_r²SCAN's_distance": 1.0, "against_ZBL": "all stop the atoms closer together"}}, {"energy_eV": 300, "distance_Å": {"r²SCAN": 1.001, "LDA": 0.998, "PBE0": 1.001, "ωB97M-V": 1.002, "Hartree–Fock": 1.006, "MP2": 1.003, "CCSD(T)": 1.004, "ZBL": 1.036, "Kr–C": 0.967, "Molière": 1.026}, "formulas'_errors_in_%_of_r²SCAN's_distance": {"ZBL": 3.4, "Kr–C": -3.4, "Molière": 2.4}, "of_the_methods_but_Hartree–Fock": {"spread_in_%_of_r²SCAN's_distance": 0.6, "against_ZBL": "all stop the atoms closer together"}}, {"energy_eV": 1000, "distance_Å": {"r²SCAN": 0.752, "LDA": 0.751, "PBE0": 0.752, "ωB97M-V": 0.752, "Hartree–Fock": 0.754, "ZBL": 0.776, "Kr–C": 0.732, "Molière": 0.792}, "formulas'_errors_in_%_of_r²SCAN's_distance": {"ZBL": 3.2, "Kr–C": -2.7, "Molière": 5.3}, "of_the_methods_but_Hartree–Fock": {"spread_in_%_of_r²SCAN's_distance": 0.2, "against_ZBL": "all stop the atoms closer together"}}, {"energy_eV": 3000, "distance_Å": {"r²SCAN": 0.555, "LDA": 0.554, "PBE0": 0.554, "ωB97M-V": 0.555, "Hartree–Fock": 0.555, "ZBL": 0.573, "Kr–C": 0.544, "Molière": 0.592}, "formulas'_errors_in_%_of_r²SCAN's_distance": {"ZBL": 3.4, "Kr–C": -2.0, "Molière": 6.8}, "of_the_methods_but_Hartree–Fock": {"spread_in_%_of_r²SCAN's_distance": 0.1, "against_ZBL": "all stop the atoms closer together"}}]}, "momentum_transfer_cross_section": {"about": "The classical scattering integral of 1 − cos θ over the impact area, at that energy in the centre-of-mass frame, by our own quadrature. A calculated curve counts only where it's positive, so the pair's attraction is left out. The nuclear stopping is the energy that the moving atom loses to one at rest, integrated over the impact area, and so is that area times half its loss in a head-on collision. It's for the elements' mean masses, and leaves out electronic stopping.", "values": [{"energy_eV": 100, "area_Å²": {"r²SCAN": 5.59, "LDA": 5.51, "PBE0": 5.59, "ωB97M-V": 5.61, "Hartree–Fock": 5.73, "MP2": 5.58, "CCSD(T)": 5.62, "ZBL": 6.16, "Kr–C": 5.09, "Molière": 5.46}, "formulas'_errors_in_%_of_r²SCAN's_area": {"ZBL": 10.3, "Kr–C": -8.9, "Molière": -2.4}, "nuclear_stopping": {"Sn on Ir": {"energy_in_the_laboratory_eV": 162, "eV_Å²": {"r²SCAN": 427.0, "ZBL": 471.0}}, "Ir on Sn": {"energy_in_the_laboratory_eV": 262, "eV_Å²": {"r²SCAN": 691.0, "ZBL": 762.0}}}}, {"energy_eV": 300, "area_Å²": {"r²SCAN": 3.7, "LDA": 3.67, "PBE0": 3.7, "ωB97M-V": 3.7, "Hartree–Fock": 3.73, "MP2": 3.71, "CCSD(T)": 3.72, "ZBL": 3.93, "Kr–C": 3.39, "Molière": 3.76}, "formulas'_errors_in_%_of_r²SCAN's_area": {"ZBL": 6.3, "Kr–C": -8.2, "Molière": 1.8}, "nuclear_stopping": {"Sn on Ir": {"energy_in_the_laboratory_eV": 485, "eV_Å²": {"r²SCAN": 847.0, "ZBL": 900.0}}, "Ir on Sn": {"energy_in_the_laboratory_eV": 786, "eV_Å²": {"r²SCAN": 1370.0, "ZBL": 1460.0}}}}, {"energy_eV": 1000, "area_Å²": {"r²SCAN": 2.14, "LDA": 2.13, "PBE0": 2.13, "ωB97M-V": 2.14, "Hartree–Fock": 2.14, "ZBL": 2.27, "Kr–C": 2.01, "Molière": 2.32}, "formulas'_errors_in_%_of_r²SCAN's_area": {"ZBL": 6.2, "Kr–C": -5.8, "Molière": 8.7}, "nuclear_stopping": {"Sn on Ir": {"energy_in_the_laboratory_eV": 1618, "eV_Å²": {"r²SCAN": 1630.0, "ZBL": 1730.0}}, "Ir on Sn": {"energy_in_the_laboratory_eV": 2619, "eV_Å²": {"r²SCAN": 2640.0, "ZBL": 2800.0}}}}, {"energy_eV": 3000, "area_Å²": {"r²SCAN": 1.21, "LDA": 1.2, "PBE0": 1.21, "ωB97M-V": 1.21, "Hartree–Fock": 1.21, "ZBL": 1.28, "Kr–C": 1.15, "Molière": 1.36}, "formulas'_errors_in_%_of_r²SCAN's_area": {"ZBL": 6.1, "Kr–C": -4.8, "Molière": 12.8}, "nuclear_stopping": {"Sn on Ir": {"energy_in_the_laboratory_eV": 4853, "eV_Å²": {"r²SCAN": 2760.0, "ZBL": 2930.0}}, "Ir on Sn": {"energy_in_the_laboratory_eV": 7858, "eV_Å²": {"r²SCAN": 4470.0, "ZBL": 4750.0}}}}]}, "electronic_states": {"about": "In r²SCAN. The screening is the energy as a share of the bare nuclei's repulsion. The spin is the excess of electrons with one spin over those with the other, or 2S. Where S² is well over S(S + 1), the determinant mixes several spin states, and its spin needn't be the true ground state's. Other methods' spins are given where their lowest configuration's differs. A dipole is positive if the second atom's end is. The next configuration's energy is over the lowest's, and is given only where one that was run lies within 1 eV. It has to differ in its numbers of σ, π, δ or φ electrons, or of doubly filled orbitals.", "values": [{"distance_Å": 0.4, "screening": 0.0606, "electrons": "43 σ, 52 π, 24 δ, 8 φ", "S²": 0.76, "highest_filled_level_eV": -5.29, "dipole_D": 1.94, "next_configuration_eV": 0.42, "starts_tried": 9}, {"distance_Å": 0.45, "screening": 0.0473, "electrons": "44 σ, 52 π, 24 δ, 7 φ", "S²": 1.12, "highest_filled_level_eV": -5.75, "dipole_D": 1.26, "next_configuration_eV": 0.77, "starts_tried": 19}, {"distance_Å": 0.5, "screening": 0.0377, "electrons": "45 σ, 52 π, 24 δ, 6 φ", "S²": 1.76, "highest_filled_level_eV": -5.81, "dipole_D": -1.46, "next_configuration_eV": 0.83, "starts_tried": 22}, {"distance_Å": 0.6, "screening": 0.025, "electrons": "46 σ, 52 π, 24 δ, 5 φ", "S²": 0.75, "highest_filled_level_eV": -2.84, "dipole_D": 0.43, "starts_tried": 12}, {"distance_Å": 0.7, "screening": 0.0167, "electrons": "46 σ, 53 π, 24 δ, 4 φ", "S²": 0.76, "highest_filled_level_eV": -2.54, "dipole_D": -2.2, "starts_tried": 12}, {"distance_Å": 0.8, "screening": 0.0113, "electrons": "46 σ, 53 π, 24 δ, 4 φ", "S²": 0.76, "highest_filled_level_eV": -3.35, "dipole_D": -1.76, "starts_tried": 11}, {"distance_Å": 0.9, "screening": 0.00776, "electrons": "46 σ, 53 π, 24 δ, 4 φ", "S²": 0.76, "highest_filled_level_eV": -4.54, "dipole_D": -0.92, "next_configuration_eV": 0.93, "starts_tried": 9}, {"screening": 0.00545, "electrons": "46 σ, 53 π, 24 δ, 4 φ", "S²": 0.76, "highest_filled_level_eV": -5.07, "dipole_D": -0.26, "spin_in_other_methods": {"Hartree–Fock": 3}, "next_configuration_eV": 0.31, "starts_tried": 12}, {"distance_Å": 1.1, "screening": 0.00384, "electrons": "46 σ, 53 π, 24 δ, 4 φ", "S²": 0.76, "highest_filled_level_eV": -4.78, "dipole_D": -0.15, "spin_in_other_methods": {"Hartree–Fock": 3}, "next_configuration_eV": 0.47, "starts_tried": 12}, {"distance_Å": 1.2, "screening": 0.0027, "electrons": "46 σ, 53 π, 24 δ, 4 φ", "S²": 0.76, "highest_filled_level_eV": -4.31, "dipole_D": -0.13, "spin_in_other_methods": {"Hartree–Fock": 3}, "next_configuration_eV": 0.93, "starts_tried": 28}, {"distance_Å": 1.3, "screening": 0.00188, "electrons": "46 σ, 53 π, 24 δ, 4 φ", "S²": 0.76, "highest_filled_level_eV": -3.88, "dipole_D": -0.21, "next_configuration_eV": 0.25, "starts_tried": 27}, {"distance_Å": 1.4, "screening": 0.00128, "electrons": "47 σ, 52 π, 24 δ, 4 φ", "S²": 0.76, "highest_filled_level_eV": -4.28, "dipole_D": -1.37, "next_configuration_eV": 0.9, "starts_tried": 29}, {"distance_Å": 1.5, "screening": 0.000847, "electrons": "47 σ, 52 π, 24 δ, 4 φ", "S²": 0.76, "highest_filled_level_eV": -4.82, "dipole_D": -1.31, "starts_tried": 28}, {"distance_Å": 1.6, "screening": 0.000539, "electrons": "47 σ, 52 π, 24 δ, 4 φ", "S²": 0.76, "highest_filled_level_eV": -5.08, "dipole_D": -1.3, "starts_tried": 27}, {"distance_Å": 1.8, "screening": 0.000157, "electrons": "48 σ, 52 π, 23 δ, 4 φ", "S²": 0.76, "highest_filled_level_eV": -5.07, "dipole_D": -0.22, "next_configuration_eV": 0.14, "starts_tried": 34}, {"distance_Å": 2.0, "screening": -5.07e-05, "electrons": "48 σ, 52 π, 23 δ, 4 φ", "S²": 0.77, "highest_filled_level_eV": -5.15, "dipole_D": -0.45, "next_configuration_eV": 0.56, "starts_tried": 29}, {"distance_Å": 2.2, "screening": -0.000144, "electrons": "48 σ, 52 π, 23 δ, 4 φ", "S²": 0.8, "highest_filled_level_eV": -4.98, "dipole_D": -0.85, "next_configuration_eV": 0.69, "starts_tried": 30}]}, "convergence_with_the_basis": [{"distance_Å": 0.6, "r²SCAN_eV": {"double_zeta": 2337.1, "triple_zeta": 2307.3, "quadruple_zeta": 2298.5}, "triple_over_quadruple_in_%": 0.4}, {"distance_Å": 1.0, "r²SCAN_eV": {"double_zeta": 308.0, "triple_zeta": 302.0, "quadruple_zeta": 300.0}, "triple_over_quadruple_in_%": 0.7}, {"distance_Å": 1.5, "r²SCAN_eV": {"double_zeta": 32.07, "triple_zeta": 31.32, "quadruple_zeta": 31.13}, "triple_over_quadruple_in_%": 0.6}, {"distance_Å": 1.8, "r²SCAN_eV": {"double_zeta": 4.992, "triple_zeta": 4.835, "quadruple_zeta": 4.783}, "triple_over_quadruple_in_%": 1.1}], "against_VASP": {"about": "How close VASP's PAW files can come. These are other runs than those above: r²SCAN without spin and with Fermi smearing of 0.3 eV, for the pair and its atoms, so that both codes treat spin and occupations alike. The values are free energies. VASP had its PBE-made files, a cubic box of 11 Å and the stated cutoff. Its error is against PySCF with all electrons, and includes those of its frozen cores, its overlapping spheres, its cutoff and its box, and that of PySCF's basis. The box's reached 3.5% in tests with Cs, at 3 eV. VASP's error is given as a percentage only where the all-electron repulsion is over 3 eV. A null is a run that didn't converge or finish, as VASP's may not where its spheres overlap far.", "values": [{"distance_Å": 1.1, "all_electrons_eV": 192.8, "VASP_eV": {"Sn and Ir at 400 eV": 53.37, "Sn_d and Ir at 400 eV": 86.29, "Sn_sv_GW and Ir_sv_GW at 900 eV": 220.1}, "error_in_%": {"Sn and Ir at 400 eV": -72.3, "Sn_d and Ir at 400 eV": -55.2, "Sn_sv_GW and Ir_sv_GW at 900 eV": 14.2}}, {"distance_Å": 1.2, "all_electrons_eV": 123.7, "VASP_eV": {"Sn and Ir at 400 eV": 37.77, "Sn_d and Ir at 400 eV": 58.38, "Sn_sv_GW and Ir_sv_GW at 900 eV": 136.6}, "error_in_%": {"Sn and Ir at 400 eV": -69.5, "Sn_d and Ir at 400 eV": -52.8, "Sn_sv_GW and Ir_sv_GW at 900 eV": 10.4}}, {"distance_Å": 1.3, "all_electrons_eV": 79.3, "VASP_eV": {"Sn and Ir at 400 eV": 26.58, "Sn_d and Ir at 400 eV": 40.16, "Sn_sv_GW and Ir_sv_GW at 900 eV": 84.51}, "error_in_%": {"Sn and Ir at 400 eV": -66.5, "Sn_d and Ir at 400 eV": -49.4, "Sn_sv_GW and Ir_sv_GW at 900 eV": 6.6}}, {"distance_Å": 1.4, "all_electrons_eV": 50.13, "VASP_eV": {"Sn and Ir at 400 eV": 18.45, "Sn_d and Ir at 400 eV": 27.76, "Sn_sv_GW and Ir_sv_GW at 900 eV": 51.92}, "error_in_%": {"Sn and Ir at 400 eV": -63.2, "Sn_d and Ir at 400 eV": -44.6, "Sn_sv_GW and Ir_sv_GW at 900 eV": 3.6}}, {"distance_Å": 1.5, "all_electrons_eV": 30.78, "VASP_eV": {"Sn and Ir at 400 eV": 12.35, "Sn_d and Ir at 400 eV": 18.79, "Sn_sv_GW and Ir_sv_GW at 900 eV": 31.33}, "error_in_%": {"Sn and Ir at 400 eV": -59.9, "Sn_d and Ir at 400 eV": -38.9, "Sn_sv_GW and Ir_sv_GW at 900 eV": 1.8}}, {"distance_Å": 1.6, "all_electrons_eV": 18.01, "VASP_eV": {"Sn and Ir at 400 eV": 7.57, "Sn_d and Ir at 400 eV": 11.97, "Sn_sv_GW and Ir_sv_GW at 900 eV": 18.14}, "error_in_%": {"Sn and Ir at 400 eV": -58.0, "Sn_d and Ir at 400 eV": -33.5, "Sn_sv_GW and Ir_sv_GW at 900 eV": 0.7}}, {"distance_Å": 1.8, "all_electrons_eV": 3.857, "VASP_eV": {"Sn and Ir at 400 eV": 0.788, "Sn_d and Ir at 400 eV": 2.688, "Sn_sv_GW and Ir_sv_GW at 900 eV": 3.828}, "error_in_%": {"Sn and Ir at 400 eV": -79.6, "Sn_d and Ir at 400 eV": -30.3, "Sn_sv_GW and Ir_sv_GW at 900 eV": -0.7}}, {"distance_Å": 2.0, "all_electrons_eV": -2.108, "VASP_eV": {"Sn and Ir at 400 eV": -2.913, "Sn_d and Ir at 400 eV": -2.214, "Sn_sv_GW and Ir_sv_GW at 900 eV": -2.143}}, {"distance_Å": 2.2, "all_electrons_eV": -4.239, "VASP_eV": {"Sn and Ir at 400 eV": -4.424, "Sn_d and Ir at 400 eV": -4.224, "Sn_sv_GW and Ir_sv_GW at 900 eV": -4.259}}, {"distance_Å": 2.4, "all_electrons_eV": -4.616, "VASP_eV": {"Sn and Ir at 400 eV": -4.657, "Sn_d and Ir at 400 eV": -4.603, "Sn_sv_GW and Ir_sv_GW at 900 eV": -4.625}}]}, "run_times": ["a free atom's levels in PySCF, in r²SCAN and then Hartree–Fock, to choose its frozen core, 2 runs (1 atoms): 9 to 10 s each on 16 vCPUs (AMD EPYC).", "all-electron runs of a free atom in PySCF: a search of its configurations in r²SCAN, and then LDA, PBE0, ωB97M-V, Hartree–Fock, MP2 and CCSD(T), 2 runs (1 atoms): 31 to 340 s each on 16 vCPUs (AMD EPYC).", "all-electron runs of the pair at each distance in PySCF: a search of its configurations in r²SCAN, and then LDA, PBE0, ωB97M-V, Hartree–Fock, MP2 and CCSD(T) (2 atoms): 5,922 s on 32 vCPUs (AMD EPYC).", "a search of the pair's configurations, in all-electron Hartree–Fock in PySCF (2 atoms): 4,577 s on 32 vCPUs (Intel Xeon).", "all-electron runs of a free atom in PySCF, from each high-spin filling of its s and d orbitals: r²SCAN, LDA, PBE0, ωB97M-V, Hartree–Fock, MP2 and CCSD(T) (1 atoms): 779 s on 16 vCPUs (AMD EPYC).", "all-electron r²SCAN single points without spin in PySCF, of the pair and its atoms (2 atoms): 564 s on 16 vCPUs (AMD EPYC)."]}